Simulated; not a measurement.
{"formula": "CdZnTe2", "space_group": "R3m", "property": "point defect", "of": {"defect": "Cr on Zn's site"}, "method": {"name": "r²SCAN+rVV10 supercell at one k-point, searched from several starting structures in PBEsol, corrected for its size, and set against HSE06's band edges", "program": "VASP 6.6.1, with our DFT code for the band edges and the permittivity, and pydefect 0.10.1 for the correction", "known_error": "Twenty-nine levels of Ti to Cu, nearly all in tetrahedral semiconductors, were 0.2 eV from measured ones on average, but both in gaps of over 3.5 eV were 0.8 too high; formation energies were 0.5 eV off for Schottky and Frenkel pairs, nearly all in halides, and a like calculation of neutral oxygen vacancies was 0.8 eV off."}, "notes": ["Charges from +4 to −2 were calculated, in a supercell of 48 atoms whose images lie 11.8 Å apart. There, at one mean-value k-point, away from Γ, VASP relaxed 39 defect structures with PBEsol, and then, with r²SCAN+rVV10, the best at each charge that the defect held. A relaxation stops, often at its first step in the second functional, once it is predicted to gain under 4 meV more in the first or 8 meV in the second, and that gain is counted. One that runs out of steps may have up to 50 meV left. The size correction (after Kumagai and Oba) uses a static permittivity of 10.5 to 10.7 by axis.", "The remaining notes are on the crystal's structure and ground state.", "The gap in r²SCAN+rVV10 is typically 20 to 30% too narrow, by our tests.", "With spin–orbit coupling a gap in r²SCAN+rVV10 is usually too narrow, so it needn't be nearer the real one than the gap without."], "caution": "Some of these results are doubtful; see the notes after them.", "structure": {"cell": {"a": 4.446, "c": 21.933}, "sites": [["Cd", "3a", 0, 0, 0], ["Zn", "3a", 0, 0, 0.4977], ["Te", "3a", 0, 0, 0.128], ["Te", "3a", 0, 0, 0.6176]], "relaxed_in": "r²SCAN+rVV10", "starting_structure": "a calculated one from the Alexandria database"}, "values": {"host_band_gap_eV": 1.69, "stable_charges": [1, 0, -1], "further_charges_may_be_stable": true, "transition_levels": [{"charges": "+1/0", "above_valence_band_eV": 0.25, "below_conduction_band_eV": 1.44}, {"charges": "0/-1", "above_valence_band_eV": 1.17, "below_conduction_band_eV": 0.51}], "formation_energy_with_fermi_level_at_valence_band_top_eV": {"+2": 1.08, "+1": 0.47, "0": 0.71, "-1": 1.89}, "formation_energy_with_fermi_level_in_mid_gap_eV": 0.71, "growth_for_these_energies": {"favours_the_defect": "most", "chemical_potentials_from_elements_at_0_K_eV": {"Cr": 0.0, "Zn": -0.27}, "in_equilibrium_with": ["the phases into which the crystal would decompose, in its place", "elemental Cr", "solid ZnTe from the Materials Project", "solid Cr₃Te₄ from the Materials Project"]}, "unpaired_electrons": {"+1": 3, "0": 4, "-1": 5}, "capture_of_a_carrier": {"charge_before": -1, "captures": "hole", "zero_phonon_line_eV": 1.17, "relaxation_energy_eV": 0.13, "mean_phonon_energy_meV": null, "huang_rhys_factor": null, "classical_barrier_to_nonradiative_capture_eV": null, "emission_peak_if_radiative_eV": 1.04, "emission_width_at_300_K_eV": 0.19}}, "ground_state": {"method": "r²SCAN+rVV10", "program": "our DFT code", "energy_above_hull_meV_per_atom": 21, "magnetic_order": "none"}, "notes_on_the_results": {"notes": ["Aligned by the mean electrostatic potential, HSE06's valence-band top lies 0.23 eV below r²SCAN+rVV10's, and its conduction-band bottom 0.22 eV above r²SCAN+rVV10's, whose gap is 1.23 eV with the supercell's settings. These values leave out spin–orbit coupling, which narrows the ground state's gap by 0.27 eV. Unless it is said below, a deep level stays put while those edges move, so its depth changes by that edge's shift.", "At a charge of +1, with three unpaired electrons and 82% of the atoms' spin on one Cr, it has 4 Te at 2.65 to 2.71 Å, where Zn had 4 Te at 2.63 to 2.69 Å. At a charge of 0, with four unpaired electrons and 92% of the atoms' spin on one Cr, it has 4 Te at 2.68 to 2.75 Å, where Zn had 4 Te at 2.63 to 2.69 Å. At a charge of −1, with five unpaired electrons and 93% of the atoms' spin on one Cr, it has 4 Te at 2.74 Å, where Zn had 4 Te at 2.63 to 2.69 Å.", "These energies put the crystal 21 meV per atom above its competing phases of other formulas, which is within the functional's error, so it is taken as level with them, which narrows the chemical potentials' range or fixes them.", "At a charge of −1 the defect can capture a hole from the valence-band top, which frees 1.17 eV. The atoms then move, by 2.6 amu^½ Å in mass-weighted distance, and give 0.13 eV to phonons, so the emission peaks at 1.04 eV. Of that relaxation, 0.06 eV is the correction for the cell's size, mostly for the ions' polarisation beyond it. The motion and its forces are only those within the cell. They relax too little within the cell for the phonons' energy to be told from noise, but by a classical estimate the band is 0.19 eV wide at half its height at 300 K. As it came, that energy is 18 meV, for a Huang–Rhys factor of 7.2, which is only for information. The two states' parabolas cross 2.1 eV up, which is the classical barrier to capture without light. Any error in HSE06's gap passes into these energies. This isn't the light of a transition within Cr's own d or f shells, which wasn't calculated. With so little relaxation the barrier can't be told from noise either. In our tests in GaN, this method's emission peaks were 0.15 to 0.9 eV too low.", "Where Cr has a partly filled d or f shell, its levels are less sure, since r²SCAN misplaces such a shell. At a charge of +2 a state with four unpaired electrons lay lowest in PBEsol, but had some of its charge in a band. So the one that was kept, with two unpaired electrons, may be an excited state, and that charge more stable than it seems.", "With the Fermi level at the valence-band top, the formation energy is 3.87 eV at a charge of +4 and 7.18 eV at −2. By these runs those charges are never stable, and in a larger cell the defect may not keep them.", "At a charge of +2, where it isn't stable, the last carriers may be the band's own, which only so small a cell holds near the defect. Only the nearest neighbours are listed, so longer bonds may be left out.", "The remaining notes are on the crystal's structure and ground state.", "Another structure of this formula, one from the Materials Project in space group I-42d, lies 18 meV per atom below the crystal."]}, "run_times": {"this_property": ["Our DFT code, r²SCAN single point, 2 runs (4 atoms): 6 s (108 k-points) and 7 s (338 k-points) on 4 vCPUs (AMD EPYC).", "Our DFT code, r²SCAN single point with band energies, 3 runs (4 atoms): from 4 s (108 k-points, bands at 3 k-points) to 15 s (196 k-points, bands at 4 k-points) on 4 vCPUs (AMD EPYC), summing to 27 s.", "Our DFT code, HSE06 single point (4 atoms, 108 k-points): 17 s on 16 vCPUs (AMD EPYC).", "Our DFT code, r²SCAN DFPT Γ-point phonons, permittivity and Born charges with their ground state (4 atoms, 196 k-points, 784-point k-mesh for the density and further k-points of its own for the field's response): 33 s on 16 vCPUs (AMD EPYC).", "pydefect, finite-size charge corrections, 41 runs: 2 to 4 s each on 4 vCPUs (AMD EPYC), summing to 2.0 min.", "Its runs, timed or not, include those on the perfect crystal, and any on an element, but not those behind its hull of competing phases."]}}